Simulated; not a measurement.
{"film": "Ni", "face": "Ni(111)", "precursor": "Ni(CO)4", "co_reactants": ["NH3", "H2"], "about": "A calculated cycle of thermal atomic layer deposition (ALD), in growth on one face of the film itself, so it says nothing of nucleation on another material. Its values are calculated, and use a measurement only where they say so. The precursor and the process may never have been tried, and volatility wasn't calculated. * marks an adsorbed species, (g) a gas and (s) a solid. Formulas show which atoms are joined, and no multiple bonds.", "caveat": "In rev-vdW-DF2's tests of this slab with Cl, CO and an adatom, a finer k-mesh than the energies' moved an energy of adsorption by up to 0.01 eV (0.8%), a wider cell (where the site was the same) by 0.007 eV (0.4%), and more held layers by 0.01 eV (0.6%), where the percentages are of those energies' mean size. r²SCAN+rVV10 makes the clean slab a stronger magnet than rev-vdW-DF2 does (0.81 μB an atom against 0.65), and can stand apart on it: counted from CH₄ and H₂, it puts a C atom 0.48 eV higher, against at most 0.13 on the pure metals without spin.", "series": ["Thermal ALD on Ni(111) with NH3 and then H2, in which the metal's precursor changes", "Thermal ALD on Ni(111) from Ni(CO)4, in which the co-reactant changes", "Thermal ALD from Ni(CO)4 and NH3 and then H2, in which the film or its face changes"], "conditions": "Ni(CO)4 at 10 Pa for 2 s, then NH3 at 100 Pa for 10 s, then H2 at 100 Pa for 10 s, each followed by 5 s in vacuum.", "method": {"slab": "The slab was cut from the crystal at rev-vdW-DF2's lattice (a = 3.497 Å), and is 6.1 Å thick, with its lowest 50% of atoms held. It's a magnet in rev-vdW-DF2, with up to 0.7 μB on an atom, and the learned potentials that proposed its structures take no spin.", "dft": "Plane-wave PAW DFT in our DFT code. Each adsorbed fragment and each step was calculated alone on a slab about 11 to 14 Å wide. Learned potentials proposed poses and paths, and rev-vdW-DF2 gave the structures and the adsorbates' harmonic vibrations. r²SCAN+rVV10, optB88-vdW and RPBE are single points on those. optB88-vdW is close kin to rev-vdW-DF2, so their agreement shows little. RPBE has no dispersion, and can leave a molecule unbound on those structures, which acts as a false barrier to its landing, so its kinetics means little for bulky precursors.", "network": "The steps were listed by rule: the loss of each ligand, the scissions of small fragments, chosen transfers of H and of ligands, and the ways to volatile products. A step outside that list may be faster. A metal complex or silane that any of our cycles doses is taken only in the pose in which it lands, even where a step makes it on the face. Some have a form that is lower by 0.2 to about 2 eV, so such a step can be far too slow. No step here joins C* to C2*, which can matter. ", "rates": "Harmonic transition-state theory, on the adsorbates' own modes less a saddle's lowest, with those under 50 cm⁻¹ raised to that, and ideal gases with their full entropy. There's no tunnelling, and equivalent paths count once. Diffusion and a molecule's landing in its adsorbed state are assumed to have no barrier. An atom joins or leaves a solid, with no barrier, as a bare adatom. On a flat face a lone one usually lies well above the solid, so the last ligand may leave more easily at a real step or island. A metal atom can also do so with one of the face's O, as at a kink, and in a further run with one halogen. Either can give etching, which may or may not be real. Where DFT's layers of a compound film's own elements, or of Al or Zn, gather into islands, atoms also pass straight between those and the solids, which can speed etching as well as growth, though a step's values are a lone adatom's. Other atoms first have to leave theirs.", "simulation": "Our own mean-field rate equations, with 15 sites a nm² and nothing fitted to measurements, ran from the clean face for up to 100 cycles. Residues can go on building up for thousands, so even a growth that isn't marked as still changing may later fall, or stop. By-products never return, one with a metal, Si or B but no C or H leaves no faster than its vapour pressure in that functional allows (where it isn't also a reactant, and the calculated solids and 100 Pa of O2 can make it up; RPBE's is often many powers of ten above the others', and can give false etching), and the face keeps its structure. In a cycle, residues stay on top and block the face, and a solid that their chemical potentials favour is only noted. The precursor was also run by itself, on the steps that all its cycles on this face share, and once more with its metal's carbides, nitrides, oxides and phosphides free to grow and one atomic layer of the film within reach. Any carbon of its own can also become graphite, with no barrier, in a third such run, and in no other. In those three its own O, and its N except on a nitride, are crowded as its other fragments are. No other solid has a surface of its own, so the model can miss the growth of an oxide that ends a real window. The cycles ended sooner only where they repeated exactly, or were very slow to integrate. Any others are marked as still changing if their deposit varied by over 5% plus 0.005 atoms a nm² in the last 30, unless they swing. A swing's mean can depend on the time steps. Bare foreign adatoms that are under 1e-20 a site name no solid, unless the face also holds islands of them, or bare carbon chains.", "crowding": "A fragment's binding weakens as in DFT's layers of it, or of one with the same two or more atoms other than H, and steeply beyond the densest, which a small cell can make too sharp for a large ligand. Any other, and NH3, is raised by the layer's spreading pressure times its van der Waals footprint, and if it's volatile by at most its binding. Any attraction in DFT's layers is left out, unless single atoms gather into islands. A gas with a calculated vapour pressure counts as volatile above 1e-4 Pa, a sharp switch that can itself start or stop the growth. Only this cycle's own layers lend their curves, so another cycle on this face may crowd the same fragment differently. A molecule that may lie on top of the layer takes almost no room, so one that evaporates slowly can pile up past a layer. A metal complex's saddle is raised as its reactants are, and any other by the mean of its two sides. There are no hydrogen bonds between unlike species, so NH3 and H2O are hindered too much. In 5678 of our rev-vdW-DF2 calculations of a fragment or a saddle in a layer of another, made after this rule was chosen, the mean rise was 0.52 eV, and 0.80 eV by this rule, whose mean error was 0.50 eV (77% of the rises' mean size). 40% of those layers were of O, CO, Cl or F, and 75% on pure metals. A full layer can jam, since a step's products need their whole size in it, which can give a false lack of growth. Growth can be very sensitive to those sizes: making one residue 7% smaller cut one cycle's a hundredfold, and giving fragments that differ only in H their own sizes, in place of one, moved some onsets by over 200 K, in several functionals alike. The model also assumes that H crowds only H, that bare metal atoms crowd only each other, that a co-reactant's own O, N, halogen, Si, B, Al or Zn species crowd only each other (but for O beside a halide or oxide precursor), and that all the rest crowd each other. In DFT's layers those groups do crowd each other. The assumption stands in for a real layer's defects and for reactions on top of it, so the groups' amounts can add up to more than a real face holds. One further run has a single group."}, "checks_against_measurements": ["This model missed our pass mark against published processes (70% of each outcome right, and temperatures within 50 K, better than guessing their median and 75% in order). So did an earlier version, whose cases guided its changes. It ran at its own doses, on flat faces, and is fitted to no case, but wasn't built blind to any. Growth counted, self-limited or not, at any temperature that the paper tried, unless one foreign solid stayed favoured. The figures are rev-vdW-DF2's. Its new cases are too few for a pass. Of 6 processes that grew the metal, it grew it in 3, but all of those are just old cases with one more dose. In 6 that grew an oxide or a nitride, it grew no metal, but nothing else either. For 7 precursors, its temperatures of decomposition were a mean 219 K from the published ones (42% of the absolute temperature; +162 K with its sign), or 120 K (23%; +40 K) if their carbon can become graphite, against 85 K for guessing their median. Many of the published ones are only upper bounds, and one is disputed. On the old cases, which are no test of the changes, it grew the metal in 19 of the 24 that did (RPBE in 4, and rev-vdW-DF2 in 2 if every adsorbate crowds every other), and wrongly in 3 of the 11 that didn't. It was off by 78 K (16%; +58 K) in 18 lowest reported temperatures of growth, against 47 K for guessing, and by 267 K (50%; +255 K) in 8 of decomposition, or 126 K (24%; +37 K) with graphite, against 86 K. Temperatures outside 50 to 650 °C count as those ends, and without graphite 9 of the 15 precursors didn't decompose below 650 °C. Most of the processes that grew the metal burn the ligands of Ru, Rh or Ir, and none confirms the model's growth from a chloride, or of a silicide or an aluminide.", "The model also missed our pass mark on published processes for Co, Cu, Ni, Pt, W and four nitrides, with no silicide or aluminide among them. They were listed beforehand, but the model was then changed after runs on closely related cycles, and a few weren't calculated. In rev-vdW-DF2 it grew the metal in 13 of 15 that did (7 if every adsorbate crowds every other, and 4 in RPBE), though two of those were only a Cu precursor's own decomposition. The count stayed at 13 until more of nitrogen's steps were added, which made it 14, but that came after these results had been seen, so the gain is no test. It grew the metal in just 2 of 12 more that had been set aside as poorer tests. It grew a conducting nitride in 2 of 10 that did, and only from 450 °C. Of 28 that gave an oxide, another nitride or nothing, it wrongly grew the conductor in 11 (4 with that crowding), and nothing in 14. With O₂ or O₃ as the only co-reactant, all 12 processes of Co, Cu, Ni and W really gave oxides, but it gave the metal in 7. It was off by a mean 122 K (23% of the absolute temperature; +89 K with its sign) in 11 lowest reported temperatures of growth, most of all on the nitrides, against 79 K for guessing their median. In 11 temperatures of decomposition, many only bounds and none on Cu or Ni, it was off by 264 K (51%; +264 K), or 135 K (26%; +84 K) with graphite, against 66 K. Those figures count as 650 °C the 2 that didn't grow below that, and the 7 that didn't decompose (1 with graphite).", "Against the tabulated enthalpies of 26 whole reactions of 12 precursors (halides, carbonyls and RuO₄), for each molecule of precursor, the mean absolute error was 1.57 eV (47% of the mean size) in rev-vdW-DF2, 1.59 (47%) in r²SCAN+rVV10, 1.94 (57%) in optB88-vdW and 1.76 (52%) in RPBE. Every one was too far uphill in every method, so the methods' spread doesn't show this error. VASP repeated three of them in all but RPBE, and was a further 0.05 to 0.36 eV uphill (2% to 13% of the error). In rev-vdW-DF2, 93 differences between them of over 0.3 eV (5.1 on average) were 15% off, and 95% had the right sign. So rev-vdW-DF2 missed our pass mark (0.5 eV and 15%). For 3 that burn two precursors' ligands, the mean absolute error was 5.53 eV (8.9% of the mean size) in rev-vdW-DF2, 4.46 (7.1%) in r²SCAN+rVV10, 5.67 (9.1%) in optB88-vdW and 4.88 (7.8%) in RPBE. So rev-vdW-DF2 missed our pass mark (the same).", "Against 15 barriers of small molecules on Ru, Rh, Ir and NiAl, derived from measurements (three are those of functionals that match molecular beams, one of them RPBE), the mean absolute error was 0.41 eV (46% of the mean size) in rev-vdW-DF2, 0.50 (55%) in r²SCAN+rVV10, 0.35 (39%) in optB88-vdW and 0.16 (18%) in RPBE. On average rev-vdW-DF2 put the 7 from the gas 0.56 eV (77%) too low, the 5 splittings on the surface 0.29 eV (31%) too low and the 3 recombinations 0.28 eV (22%) too high. In rev-vdW-DF2, 29 differences between them of over 0.2 eV (0.87 on average) were 58% off, and 86% had the right sign. So rev-vdW-DF2 missed our pass mark (0.2 eV and 25%, with differences under 50% off and 85% right in sign). RPBE met it. Trends between faces are barely tested. No measured case had a halogen, a precursor or a large ligand, or was on Mo or a silicide.", "Against 9 binding energies of H, O and small molecules on Ru, Rh and Ir, derived from measurements, the mean absolute error was 0.33 eV (29% of the mean size) in rev-vdW-DF2, 0.49 (43%) in r²SCAN+rVV10, 0.33 (29%) in optB88-vdW and 0.29 (25%) in RPBE. In rev-vdW-DF2, all of them were too strong. RPBE's error is mostly that of NH₃ and two alkanes, which it binds too weakly or not at all. In rev-vdW-DF2, 7 differences between them of over 0.2 eV (0.61 on average) were 25% off, and 100% had the right sign. So rev-vdW-DF2 missed our pass mark (0.2 eV and 25%, with differences under 50% off and 85% right in sign). Trends between faces are barely tested. No measured case had a halogen, a precursor or a large ligand, or was on Mo or a compound."], "this_network": {"fragments": 50, "steps": {"with a saddle": 80, "with no saddle on their lowest proposed path": 2}, "layers": 16}, "how_steps_are_given": "Each functional's list is the reaction energy and the barrier (electronic, in eV), and log10 of the rate constant per second at 200, 300 and 400 °C. All are for the bare face, and count from reactants that lie apart, so crowding changes them. A rate is the constant times each reactant's coverage, and a landing's is for one site at its dose's pressure. The bonds and the prefactor are rev-vdW-DF2's, and the prefactor goes with the electronic barrier at 300 °C. The lists of fastest steps rank only scissions, chosen transfers and desorption, and not additions or most other reverse steps, which may be faster.", "cycle": {"simulation": "rev-vdW-DF2's at 75 °C", "outcome": "unlimited growth", "its last cycle's balance for each Ni atom, to two figures, without traces but with side reactions, which an endless supply of gas can make huge": "Ni(CO)4(g) → Ni(s) + 4 CO(g)", "route": "One closed route along that cycle's net flows, for one unit of Ni. Others run beside it, so its net reaction needn't be the balance. On balance this route takes up no NH3 and H2.", "net": {"reaction": "Ni(CO)4(g) → Ni(s) + 4 CO(g)", "electronic energy, and free energy at 200, 300 and 400 °C with each gas at 1 bar, in eV": {"rev-vdW-DF2": [2.85, 0.69, 0.28, -0.12], "r²SCAN+rVV10": [2.96, 0.81, 0.4, 0.0], "optB88-vdW": [2.76, 0.6, 0.19, -0.21], "RPBE": [2.65, 0.5, 0.09, -0.31]}, "agreement": "The functionals agree on the sign at 300 °C, where they differ by up to 0.31 eV, or 129% of its mean size.", "by_other_methods": {"about": "Enthalpy at 298 K, partly from measurement. The gases and the solid's free atoms are in each method, in Gaussians, with rev-vdW-DF2's vibrations. The atoms condense by their elements' measured enthalpies of sublimation (CRC Handbook, 2000), and a compound forms from its elements in rev-vdW-DF2. It has no spin–orbit coupling, whose lowering of a heavy atom would put deposition further downhill. No rate or simulation uses it. Against the tabulated enthalpies of 12 reductions of gaseous halides and oxides by H₂, the mean absolute error was 0.46 eV (20% of the mean size) in ωB97M-V, 0.55 (23%) in ωB97M(2) and 0.35 (15%) in CCSD(T). So ωB97M-V missed our pass mark (0.5 eV and 15%). On the 26 reactions by which the slabs' methods were checked, the mean absolute error was 0.72 eV (21% of the mean size) in ωB97M-V, 0.85 (25%) in ωB97M(2) and 0.32 (9.4%) in CCSD(T). On the 3 that burn ligands, the mean absolute error was 1.68 eV (2.7% of the mean size) in ωB97M-V, 1.68 (2.7%) in ωB97M(2) and 0.32 (2.1%) in CCSD(T) (on the 1 that gave a value). No scored case had Rh or Ir. The double hybrid ωB97M(2) can break down on Ni and Co complexes: it gives 4.0 eV for Ni(CO)4 → Ni + 4 CO, over twice CCSD(T)'s 1.9. No scored case had Co.", "enthalpy_at_25_°C_eV": {"CCSD(T)": 1.86, "ωB97M-V": 0.74, "ωB97M(2)": 4.01}}}, "doses": [{"dose": "Ni(CO)4", "sum": "Ni(CO)4(g) → Ni(s) + 4 CO(g)", "steps": [{"step": "Ni(CO)4(g) → Ni(CO)4*", "rev-vdW-DF2": [-2.75, 0.0, 3.8, 3.7, 3.7], "r²SCAN+rVV10": [-3.07, 0.0, 3.8, 3.7, 3.7], "optB88-vdW": [-2.69, 0.0, 3.8, 3.7, 3.7], "RPBE": [-1.13, 0.0, 3.8, 3.7, 3.7]}, {"step": "Ni(CO)4* → Ni(CO)3* + CO*", "note": "Its lowest proposed path had no saddle. Any further barrier is the height of a pose on that path over the lowest one.", "rev-vdW-DF2": [-1.15, 0.0, 13.0, 13.1, 13.1], "r²SCAN+rVV10": [-1.12, 0.0, 13.0, 13.1, 13.1], "optB88-vdW": [-1.01, 0.0, 13.0, 12.9, 12.7], "RPBE": [-0.65, 0.03, 11.1, 11.1, 11.1], "log10_prefactor": 13.1}, {"step": "Ni(CO)3* → Ni(CO)2* + CO*", "note": "Its lowest proposed path had no saddle. Any further barrier is the height of a pose on that path over the lowest one.", "rev-vdW-DF2": [-0.18, 0.0, 13.0, 13.1, 13.1], "r²SCAN+rVV10": [0.09, 0.09, 11.8, 12.0, 12.2], "optB88-vdW": [-0.14, 0.0, 13.0, 13.1, 13.1], "RPBE": [-0.3, 0.0, 13.0, 13.1, 13.1], "log10_prefactor": 13.1}, {"step": "Ni(CO)2* → Ni(CO)* + CO*", "rev-vdW-DF2": [0.11, 0.24, 9.8, 10.3, 10.6], "r²SCAN+rVV10": [0.1, 0.2, 10.2, 10.6, 10.9], "optB88-vdW": [0.04, 0.17, 10.5, 10.8, 11.1], "RPBE": [0.01, 0.18, 10.4, 10.8, 11.0], "bonds_at_the_saddle": "Ni–O 3.23 Å", "log10_prefactor": 12.4}, {"step": "Ni(CO)* → Ni* + CO*", "rev-vdW-DF2": [-0.03, 0.09, 11.7, 11.9, 12.0], "r²SCAN+rVV10": [0.11, 0.16, 11.0, 11.3, 11.5], "optB88-vdW": [-0.06, 0.06, 12.0, 12.1, 12.2], "RPBE": [-0.14, 0.01, 12.6, 12.6, 12.6], "bonds_at_the_saddle": "Ni–C 2.98 Å", "log10_prefactor": 12.7}, {"step": "CO* → CO(g)", "times": "4", "rev-vdW-DF2": [2.01, 2.01, -4.7, -1.1, 1.4], "r²SCAN+rVV10": [2.03, 2.03, -4.9, -1.3, 1.2], "optB88-vdW": [1.93, 1.93, -3.9, -0.4, 2.0], "RPBE": [1.48, 1.48, 1.0, 3.6, 5.4], "log10_prefactor": 16.5}, {"step": "Ni* → Ni(s)", "reaction_energy_eV": {"rev-vdW-DF2": -1.17, "r²SCAN+rVV10": -1.26, "optB88-vdW": -1.11, "RPBE": -1.05}}]}]}, "competing_reactions": {"fastest_steps_of_each_reactant_and_ligand": {"Ni(CO)4*": [{"step": "Ni(CO)4* → Ni(CO)3* + CO*", "values": "as above"}, {"step": "Ni(CO)4* → Ni(CO)4(g)", "rev-vdW-DF2": [2.75, 2.75, -11.8, -6.8, -3.3], "r²SCAN+rVV10": [3.07, 3.07, -15.1, -9.6, -5.7], "optB88-vdW": [2.69, 2.69, -11.1, -6.2, -2.8], "RPBE": [1.13, 1.13, 5.5, 7.5, 8.9], "log10_prefactor": 17.4}], "NH3*": [{"step": "NH3* → NH3(g)", "rev-vdW-DF2": [0.98, 0.98, 5.8, 7.3, 8.4], "r²SCAN+rVV10": [1.05, 1.05, 5.0, 6.7, 7.9], "optB88-vdW": [0.99, 0.99, 5.7, 7.3, 8.4], "RPBE": [0.47, 0.47, 11.1, 11.8, 12.2], "log10_prefactor": 15.9}, {"step": "NH3* + N* → NH2* + NH*", "rev-vdW-DF2": [-0.27, 0.93, 3.7, 5.1, 6.2], "r²SCAN+rVV10": [-0.42, 0.9, 4.0, 5.3, 6.3], "optB88-vdW": [-0.25, 0.94, 3.6, 5.1, 6.1], "RPBE": [-0.13, 0.98, 3.1, 4.7, 5.7], "bonds_at_the_saddle": "N–H 1.16 Å, N–H 1.55 Å", "log10_prefactor": 13.3}, {"step": "NH3* + O* → NH2* + OH*", "rev-vdW-DF2": [0.24, 1.02, 3.0, 4.7, 5.9], "r²SCAN+rVV10": [-0.02, 0.79, 5.3, 6.7, 7.6], "optB88-vdW": [0.25, 1.0, 3.1, 4.8, 6.1], "RPBE": [0.4, 1.07, 2.4, 4.3, 5.6], "bonds_at_the_saddle": "N–H 2.39 Å, H–O 0.98 Å", "log10_prefactor": 13.6}, {"step": "NH3* → NH2* + H*", "rev-vdW-DF2": [0.02, 1.26, 0.5, 2.5, 4.0], "r²SCAN+rVV10": [-0.06, 1.28, 0.3, 2.4, 3.9], "optB88-vdW": [0.07, 1.32, -0.2, 2.0, 3.5], "RPBE": [0.22, 1.45, -1.5, 0.9, 2.6], "bonds_at_the_saddle": "N–H 1.50 Å", "log10_prefactor": 13.6}], "H2*": [{"step": "H2* → 2 H*", "rev-vdW-DF2": [-0.82, 0.07, 13.0, 13.1, 13.1], "r²SCAN+rVV10": [-0.85, 0.07, 13.0, 13.1, 13.1], "optB88-vdW": [-0.79, 0.1, 12.8, 12.9, 12.9], "RPBE": [-0.76, 0.09, 12.9, 13.0, 13.0], "bonds_at_the_saddle": "H–H 1.13 Å", "log10_prefactor": 13.7}, {"step": "H2* → H2(g)", "rev-vdW-DF2": [0.26, 0.26, 11.8, 12.2, 12.4], "r²SCAN+rVV10": [0.35, 0.35, 10.9, 11.4, 11.7], "optB88-vdW": [0.2, 0.2, 12.5, 12.7, 12.9], "RPBE": [0.0, 0.0, 13.0, 13.1, 13.1], "log10_prefactor": 14.4}], "CO*": [{"step": "CO* → CO(g)", "values": "as above"}, {"step": "CO* → C* + O*", "rev-vdW-DF2": [1.17, 2.83, -17.4, -12.2, -8.6], "r²SCAN+rVV10": [1.05, 2.79, -17.0, -11.9, -8.3], "optB88-vdW": [1.19, 2.84, -17.6, -12.3, -8.7], "RPBE": [1.51, 3.11, -20.4, -14.7, -10.7], "bonds_at_the_saddle": "C–O 1.83 Å", "log10_prefactor": 12.7}]}, "the_precursor_alone": {"about": "One dose and purge of the precursor on the clean face at 400 °C, in rev-vdW-DF2's simulation.", "gases_given_off_less_taken_up_per_nm2": {"CO(g)": 620000, "Ni(CO)4(g)": -160000}, "left_on_each_nm2": {}, "one_of_its_routes": "Ni(CO)4(g) → Ni(s) + 4 CO(g)", "steps": [{"step": "Ni(CO)4(g) → Ni(CO)4*", "values": "as above"}, {"step": "Ni(CO)4* → Ni(CO)3* + CO*", "values": "as above"}, {"step": "Ni(CO)3* → Ni(CO)2* + CO*", "values": "as above"}, {"step": "Ni(CO)2* → Ni(CO)* + CO*", "values": "as above"}, {"step": "Ni(CO)* → Ni* + CO*", "values": "as above"}, {"step": "CO* → CO(g)", "times": "4", "values": "as above"}, {"step": "Ni* → Ni(s)", "values": "as above"}]}, "by_thermodynamics": {"about": "Each reactant's most favourable overall reaction by itself or with the film, whatever its rate, among the calculated solids and this network's gases, by rev-vdW-DF2's free energy at 300 °C.", "Ni(CO)4": {"reaction": "Ni(CO)4(g) → Ni(s) + 2 C(s) + 2 CO2(g)", "electronic energy, and free energy at 200, 300 and 400 °C with each gas at 1 bar, in eV": {"rev-vdW-DF2": [-2.22, -2.36, -2.4, -2.44], "r²SCAN+rVV10": [-2.35, -2.49, -2.53, -2.57], "optB88-vdW": [-2.1, -2.24, -2.28, -2.31], "RPBE": [-1.62, -1.76, -1.8, -1.84]}, "agreement": "The functionals agree on the sign at 300 °C, where they differ by up to 0.73 eV, or 32% of its mean size."}, "NH3": {"reaction": "NH3(g) → 3/2 H2(g) + 1/2 N2(g)", "electronic energy, and free energy at 200, 300 and 400 °C with each gas at 1 bar, in eV": {"rev-vdW-DF2": [0.84, -0.01, -0.12, -0.24], "r²SCAN+rVV10": [0.99, 0.14, 0.03, -0.09], "optB88-vdW": [0.77, -0.08, -0.19, -0.31], "RPBE": [0.8, -0.05, -0.16, -0.28]}, "agreement": "The functionals disagree on the sign at 300 °C, where they differ by up to 0.22 eV, or 176% of its mean size."}, "H2": "none"}, "decomposition_in_the_gas": {"method": "Single points in Gaussian bases in our DFT code, on PBE0-D3(BJ) structures, for the single steps that a search with the learned potential OrbMol-v2 found likeliest. Saddles have transition-state theory's rates, and bonds that break without one a ceiling, from rejoining at every collision. The rates are for 10 Pa of the vapour in 100 Pa of N2, and are forward ones alone, so less is lost where the products rejoin. Surfaces, chains and routes of several steps aren't counted, and can be far faster. Against 5 measured rates of silanes' and aluminium alkyls' eliminations at high pressure, the rates were off by a mean factor of 18.1 in ωB97M-V, 19.8 in PBE0-D3(BJ) and 86.0 in r²SCAN-D4. As free-energy barriers, in ωB97M-V, 8 differences between them of over 0.2 eV (0.68 on average) were 29% off, and 100% had the right sign. So ωB97M-V missed our pass mark (tenfold, with differences under 50% off and 85% right in sign). No transition metal's rate was checked, nor the slowing at low pressure. These rates aren't in the simulation.", "Ni(CO)4": {"fastest_at_400_°C": "Ni(CO)4 → Ni(CO)3 + CO", "doubts": ["Some of these results are doubtful; see the notes after them."], "log10 of a ceiling on the calculated channels' forward rate per second at 200, 300 and 400 °C": {"ωB97M-V": [4.4, 5.4, 6.0], "PBE0-D3(BJ)": [3.4, 4.7, 5.5], "r²SCAN-D4": [1.8, 3.6, 4.7], "ωB97M(2)": [0.3, 2.5, 3.9], "CCSD(T)": [2.6, 4.2, 5.1]}, "notes_on_the_results": {"doubts": ["ωB97M-V's energy of Ni(CO)4 → Ni(CO)3 + CO is 29 kJ/mol below CCSD(T)'s 131 (both electronic), so the main value is unsure."]}}, "NH3": {"fastest_at_400_°C": "NH3 → NH2 + H", "log10 of a ceiling on the calculated channels' forward rate per second at 200, 300 and 400 °C": {"ωB97M-V": [-38.2, -29.6, -23.6], "PBE0-D3(BJ)": [-36.8, -28.6, -22.7], "r²SCAN-D4": [-36.3, -28.1, -22.3], "ωB97M(2)": [-38.4, -29.8, -23.8], "CCSD(T)": [-37.9, -29.4, -23.5]}}, "H2": {"fastest_at_400_°C": "H2 → 2 H", "log10 of a ceiling on the calculated channels' forward rate per second at 200, 300 and 400 °C": {"ωB97M-V": [-39.8, -31.6, -25.8], "PBE0-D3(BJ)": [-38.0, -30.1, -24.5], "r²SCAN-D4": [-39.4, -31.3, -25.6], "ωB97M(2)": [-39.8, -31.6, -25.8], "CCSD(T)": [-40.2, -31.9, -26.1]}}}}, "simulated_growth": {"about": "Simulated every 25 °C. Growth is the metal's atoms a nm² in the last cycle, and counts from 0.15. It's unlimited, as in chemical vapour deposition, if it's over 30 or if a dose of the precursor by itself still deposits over a quarter as much after 200 to 1,900 s of it, on the shared steps, which lack any traps or routes that this cycle's add. That deposit may then still be changing, by tenfold or more. What one reactant deposits otherwise is named at about that share, and etching is a net loss of the metal. Such rates assume an endless supply of gas. Self-limited growth needn't be saturated, since the cycle may clear the residues that stop a reactant by itself. A window is where growth is self-limited, the metal's share of the deposit is within 9 at.% of the film's, the precursor doesn't go on depositing with its residues, and no foreign solid is named. One is named only if it's favoured at the end of every dose (in unlimited growth, of the precursor's), among the elements and the incomplete set of compounds, nearly all binary, that were calculated. The face also has to hold over one atom a nm² of each of its foreign elements, even if only in whole ligands, so a solid may be favoured within a window too. Of several, the one that gains most for each of its atoms is named, though another may be more stable. All four functionals put every checked deposition from a halide, a carbonyl or RuO4 too far uphill, by about half of its enthalpy's mean size, so a lack of growth, or etching, may be false even where they agree.", "doubt": "With no Hubbard U, rev-vdW-DF2 forms NiO from its elements with a static energy of -1.50 eV, 40% less in size than r²SCAN+rVV10's -2.51, so it may miss an oxide. The precursor's carbon has no sink in the model's main runs, so any that stays shuts the face, and limits the growth by assumption. A lack of deposition by the precursor alone, or a window's upper end, is therefore no sign that it's stable. In the other limit, if its carbon can also become graphite with no barrier, which may be too easy, the precursor alone first goes on depositing at 75 °C in rev-vdW-DF2. Only bare C atoms and chains become graphite, so any other fragments can jam the face, and delay that by over 100 K.", "rev-vdW-DF2": {"outcomes": {"50 °C": "no growth of Ni", "75 to 475 °C": "unlimited growth", "500 to 650 °C": "unlimited growth, with solid C favoured"}, "°C": [100, 150, 200, 250, 300, 350, 400], "Ni in a cycle": [3.4, 130, 2200, 22000, 120000, 160000, 160000], "Ni from the precursor alone, with no sink for its carbon": [3.4, 130, 2200, 22000, 120000, 160000, 160000], "Ni from the precursor alone, if its residues can form solids, and its carbon graphite, with no barrier": [3.4, 130, 2200, 22000, 120000, 160000, 160000], "C left in broken ligands by its first dose": [0, 0, 0, 0, 0, 0, 0], "at_50_°C_where_the_cycles_give_no_growth": {"left_on_each_nm2": {"CO*": 9.5, "H*": 6.4}, "most_limiting_step": "CO* → CO(g), in the dose and purge of Ni(CO)4. Its barrier on the bare face is 2.01 eV. Made ten times faster both ways, it raises the growth a few cycles later from 0.029 to 0.2, the most of 3 tried that pile up no residue. Over the last 20 of 200 more cycles the mean growth is 0.2 with that haste, and 0.029 without."}}, "r²SCAN+rVV10": {"outcomes": {"50 °C": "no growth of Ni", "75 to 150 °C": "unlimited growth, with solid C favoured", "175 to 475 °C": "unlimited growth", "500 to 650 °C": "unlimited growth, with solid C favoured"}, "°C": [100, 150, 200, 250, 300, 350, 400], "Ni in a cycle": [1.3, 44, 870, 9500, 64000, 160000, 160000], "Ni from the precursor alone, with no sink for its carbon": [1.3, 44, 870, 9500, 64000, 160000, 160000], "Ni from the precursor alone, if its residues can form solids, and its carbon graphite, with no barrier": [1.3, 44, 870, 9500, 64000, 160000, 160000], "C left in broken ligands by its first dose": [0, 0, 0, 0, 0, 0, 0], "at_50_°C_where_the_cycles_give_no_growth": {"left_on_each_nm2": {"H*": 18, "CO*": 9.5, "NH*": 4.5}, "most_limiting_step": "CO* → CO(g), in the dose and purge of Ni(CO)4. Its barrier on the bare face is 2.03 eV. Made ten times faster both ways, it raises the growth a few cycles later from 0.027 to 0.18, the most of 3 tried that pile up no residue. Over the last 20 of 200 more cycles the mean growth is 0.18 with that haste, and 0.027 without."}}, "optB88-vdW": {"outcomes": {"50 °C": "no growth of Ni", "75 to 475 °C": "unlimited growth", "500 to 625 °C": "unlimited growth, with solid C favoured", "650 °C": "unlimited growth"}, "°C": [100, 150, 200, 250, 300, 350, 400], "Ni in a cycle": [10, 350, 5400, 47000, 160000, 160000, 160000], "Ni from the precursor alone, with no sink for its carbon": [10, 350, 5400, 47000, 160000, 160000, 160000], "Ni from the precursor alone, if its residues can form solids, and its carbon graphite, with no barrier": [10, 350, 5400, 47000, 160000, 160000, 160000], "C left in broken ligands by its first dose": [0, 0, 0, 0, 0, 0, 0], "at_50_°C_where_the_cycles_give_no_growth": {"left_on_each_nm2": {"CO*": 9.5, "H*": 0.86}, "most_limiting_step": "CO* → CO(g), in the dose and purge of Ni(CO)4. Its barrier on the bare face is 1.93 eV. Made ten times faster both ways, it raises the growth a few cycles later from 0.11 to 0.73, the most of 4 tried that pile up no residue. Over the last 20 of 200 more cycles the mean growth is 0.73 with that haste, and 0.11 without."}}, "RPBE": {"outcomes": {"50 to 650 °C": "unlimited growth"}, "°C": [100, 150, 200, 250, 300, 350, 400], "Ni in a cycle": [740, 12000, 80000, 170000, 170000, 160000, 160000], "Ni from the precursor alone, with no sink for its carbon": [740, 12000, 80000, 170000, 170000, 160000, 160000], "Ni from the precursor alone, if its residues can form solids, and its carbon graphite, with no barrier": [740, 12000, 80000, 170000, 170000, 160000, 160000], "C left in broken ligands by its first dose": [0, 0, 0, 0, 0, 0, 0]}, "rev-vdW-DF2, if every adsorbate crowds every other": {"50 °C": "no growth of Ni", "75 to 500 °C": "unlimited growth", "525 to 650 °C": "unlimited growth, with solid C favoured"}}, "one_simulated_cycle": {"about": "Cycle 100 of rev-vdW-DF2's simulation at 75 °C, on each nm². Only the largest amounts are given.", "doses": [{"dose": "Ni(CO)4", "gases_given_off_less_taken_up": {"CO(g)": 1.5, "Ni(CO)4(g)": -0.38, "H2(g)": 0.37}, "left_after_its_purge": {"CO*": 9.5, "H*": 0.69, "NH*": 0.18}}, {"dose": "NH3", "gases_given_off_less_taken_up": {"H2(g)": 0.18}, "left_after_its_purge": {"CO*": 9.5, "H*": 0.34, "NH*": 0.18}}, {"dose": "H2", "gases_given_off_less_taken_up": {"H2(g)": -0.54}, "left_after_its_purge": {"CO*": 9.5, "H*": 1.4, "NH*": 0.18}}]}, "simulated_window_up_to_400_°C": {"rev-vdW-DF2": "none", "r²SCAN+rVV10": "none", "optB88-vdW": "none", "RPBE": "none", "agreement": "No functional has one.", "rev-vdW-DF2, if every adsorbate crowds every other": "none"}}